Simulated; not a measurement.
{"formula": "LaV2Ge2", "space_group": "I4/mmm", "property": "optical response and colour of a metal", "method": {"name": "r²SCAN", "program": "dft", "known_error": "In our tests on 21 metals, its reflectance near 633 nm missed the measured one by 4 percentage points in the median, but by 19 to 28 in copper, TiN and AuAl₂, and in an earlier test by 38 in VN."}, "notes": ["The spectrum is that of independent particles, without local fields or spin–orbit coupling. The free electrons' damping isn't calculated, but taken as 0.1 eV. The transitions between bands are smeared by 0.1 eV, and their lifetimes, which would smooth peaks and dips, are left out.", "A reflectance is a flat surface's at normal incidence, and the colour is that of its mirror reflection in daylight. They and ε are means over polarisations. The film is free-standing and has that mean ε, and the sunlight is AM1.5G. The sphere is far smaller than the wavelength, and a value for a range is a mean over photon energy. The dip is the lowest clear local minimum from 390 to 750 nm, and its place is only rough.", "These are the figures of the magnetic order that is given, and can change much with that order. The plasma energy and colour can be far off if the moments are false. r²SCAN misplaces the f levels of La, so the transitions from or to them are unreliable.", "The lowest plasmon is taken as the first energy at which ε₁ rises through zero with an ε₂ under 2, or under 5 if that zero is sharp. The strongest peak of energy loss can lie far higher. Over 8 eV ε₁ often grazes zero, so the plasmon can be many eV wide, and another zero could have counted. Its energy hasn't been tested against measurement."], "caution": "The crystal's structure or ground state is in some doubt; see the notes after the results.", "values": {"unscreened_plasma_energy_of_free_electrons_eV": 2.37, "least_unscreened_plasma_energy_over_polarisations_eV": 1.05, "polarisation_of_plasmon_and_onset": "across c", "lowest_plasmon_eV": 15.55, "interband_onset_eV": null, "reflectance_percent": {"450 nm": 44, "550 nm": 50, "633 nm": 49, "650 nm": 49}, "permittivity_at_633_nm": {"ε1": 7.1, "ε2": 19}, "dip_in_reflectance": {"wavelength_nm": 420, "reflectance_percent": 40}, "interband_ε2": {"0.5 eV": 23, "0.75 eV": 28, "1 eV": 30, "1.25 eV": 21, "1.5 eV": 20, "2 eV": 19, "3 eV": 12, "5 eV": 9.5}, "colour_CIELAB": {"L*": 76, "a*": -4, "b*": 6, "C*": 7}, "sunlight_absorbed_by_an_opaque_piece_percent": 50, "daylight_through_a_10_nm_film_percent": 23, "width_of_hyperbolic_range_eV": 0.0, "absorption_of_a_small_sphere_in_water_um2_per_um3": {"400 to 700 nm": 14, "700 to 1350 nm": 4.8}, "mean_interband_ε2_from_800_to_2500_nm": 25}, "structure": {"cell": {"a": 4.073, "c": 11.693}, "sites": [["La", "2a", 0, 0, 0], ["V", "4d", 0, 0.5, 0.25], ["Ge", "4e", 0, 0, 0.3843]], "relaxed_in": "r²SCAN", "starting_structure": "a calculated one from the Alexandria database"}, "ground_state": {"method": "r²SCAN", "program": "dft", "energy_above_hull_meV_per_atom": 51, "magnetic_order": "antiferromagnetic"}, "notes_on_the_results": {"notes": ["The free electrons' plasma energy is 2.37 eV (2.8 across c and 1.0 along c). The plasmon is given for light polarised across c, where the crystal conducts best. That polarisation's ε₁ first rises through zero at 0.44 eV, but with an ε₂ of 29 that is too damped to count as a plasmon. The lowest zero that is sharp, or has little loss, is the plasmon at 15.55 eV.", "Up to 8 eV, the mean ε₂ of the transitions between bands has local peaks of 30 at 0.9 eV and 11 at 5.7 eV. For light polarised across c, the ε₂ of the transitions between bands is already over 1 at 0.3 eV, the lowest energy that is looked at, so no onset is given. A clear window, in which it stays under 1 just above the plasmon, is looked for only where the plasmon lies under 5 eV.", "The absorption of a small sphere of it in water has no strong, clear peak between 0.5 and 5 eV, but rises to 46 μm² per μm³ by 5 eV. The sphere's plasmon needs ε₁ near −3.5 and a small ε₂.", "From 5.06 eV to 5.72 eV, ε₁ is negative for one polarisation and positive for another, and that is the widest of several such stretches. But to count as hyperbolic it has to be larger in size than ε₂ in both, and no such range is 0.05 eV wide. Within that stretch it comes nearest at 5.58 eV, where ε is 3.0 + 11i across c and −2.8 + 10i along c.", "The remaining notes are on the crystal's structure and ground state.", "Only some starts reach its moments, and DFT often gives such a metal moments that the real one lacks, so this one's may not be real."]}, "run_times": {"this_property": ["r²SCAN single point with independent-particle optics (5 atoms, 1,568 k-points, 784-point k-mesh for the optics, 84 bands, k·p interpolation between the k-points, spin-polarised): 1.9 min on 4 vCPUs (AMD EPYC)."]}}